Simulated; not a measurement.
{"formula": "GaMoO3", "space_group": "C2/c", "property": "lattice thermal conductivity", "of": {"temperature_K": 600}, "method": {"name": "the phonons' Boltzmann equation with three-phonon, four-phonon and isotope scattering but none by spins, and wave-like tunnelling between branches, on forces from r²SCAN+U", "program": "The DFT code, phono3py 4.13 and FourPhonon 1.3, with our own scripts for the force constants", "known_error": "In our test of r²SCAN near 300 K on 44 crystals that are bonded in three dimensions, it lay typically 13% above single crystals' measured values and 50% above polycrystals', and one in ten was off by a factor of 2. None of those was a metal or a magnet, or held hydrogen."}, "notes": ["The crystal is taken as perfectly ordered, and any mixing of its elements on one kind of site, as in a solid solution, would usually lower the conductivity, and greatly if their masses differ widely.", "The conductivity is a mean over directions, for the perfect lattice as it is at 0 K, whether or not that survives to this temperature.", "The force constants were fitted to the forces in 34 randomly displaced supercells, with Born charges found by perturbation theory with PBEsol+U, on the crystal as relaxed in that, with a U of 4.38 eV on Mo.", "The strongest bonds set the cubic forces' share, which says little of a loosely held atom.", "The carriers' medians are weighted by the heat that each mode carries, and that of the free path needn't be the product of the other two. These medians follow whichever modes still carry the heat, so more scattering can raise them.", "Branches are counted from the lowest at each wavevector.", "The phonons' mesh has 350 wavevectors, and a listed mode's share of the heat is that of all its equivalent wavevectors together. The modes nearest Γ also stand for the longer waves that the mesh misses, so their shares, and those of the lowest frequencies, depend on the mesh. The four-phonon rates are sampled at random, so the lifetime and share of a mode that is scattered mostly that way can be far off.", "Tunnelling between branches is in the conductivity, and is left out of the shares of the heat and of the medians.", "An element's sites are numbered in the order in which the structure lists them.", "The heat capacity and the diffusivity too are the vibrations' alone.", "Wavevectors q are in the reciprocal axes of the conventional cell.", "The remaining notes are on the crystal's structure and ground state.", "The gap in r²SCAN+U may be too narrow, but a U on Mo or W can also open a gap in a crystal that is really a metal.", "r²SCAN+U can choose the wrong magnetic order, or give one to a crystal that really has none."], "caution": "The crystal's structure or ground state is in some doubt; see the notes after the results.", "values": {"conductivity_W_per_m_K": 6.6, "conductivity_by_axis_W_per_m_K": {"a": 6.9, "b": 5.5, "c": 7.8}, "principal_conductivities_W_per_m_K": [5.5, 6.5, 7.8], "isotopically_pure_conductivity_W_per_m_K": 6.6, "conductivity_in_100_nm_grains_W_per_m_K": 4.5, "conductivity_by_axis_within_one_100_nm_grain_W_per_m_K": {"a": 5.0, "b": 3.9, "c": 5.2}, "frequency_below_which_heat_is_carried_in_100_nm_grains_cm-1": {"50%": 73, "90%": 217}, "percent_of_heat_by_the_lowest_three_branches_in_100_nm_grains": 67, "lattice_thermal_diffusivity_mm2_per_s": 2.2, "isochoric_heat_capacity_MJ_per_m3_K": 2.93, "heat_carriers": {"median_free_path_nm": 43, "median_speed_km_per_s": 3.1, "median_lifetime_ps": 12, "percent_of_heat_capacity_that_carries_half_the_heat": 0.74}, "frequency_below_which_heat_is_carried_cm-1": {"50%": 59, "90%": 173}, "percent_of_heat_by_frequency_cm-1": {"0 to 50": 40, "50 to 100": 39, "100 to 150": 8, "150 to 200": 5, "200 to 250": 3, "250 to 300": 2, "over 300": 3}, "percent_of_heat_by_branch": {"1": 28, "2": 31, "3": 18, "4": 2, "5": 2, "6": 2, "7 to 60": 17}, "modes_that_carry_the_most_heat": [{"branch": 2, "at": "q = (1/5, 1/5, −1/7)", "equivalent_wavevectors": 4, "frequency_cm-1": 33, "speed_km_per_s": 3.7, "lifetime_ps": 40, "percent_of_heat": 2.7}, {"branch": 2, "at": "q = (1/5, 1/5, 0)", "equivalent_wavevectors": 4, "frequency_cm-1": 30, "speed_km_per_s": 3.7, "lifetime_ps": 38, "percent_of_heat": 2.3}, {"branch": 3, "at": "q = (1/5, 0, 0)", "equivalent_wavevectors": 2, "frequency_cm-1": 43, "speed_km_per_s": 6.3, "lifetime_ps": 25, "percent_of_heat": 2.3}, {"branch": 3, "at": "q = (0, 0, 1/7)", "equivalent_wavevectors": 2, "frequency_cm-1": 55, "speed_km_per_s": 5.9, "lifetime_ps": 21, "percent_of_heat": 2.2}, {"branch": 3, "at": "q = (0, 1/5, 0)", "equivalent_wavevectors": 2, "frequency_cm-1": 45, "speed_km_per_s": 6.0, "lifetime_ps": 20, "percent_of_heat": 2.0}, {"branch": 1, "at": "q = (0, 1/5, 1/7)", "equivalent_wavevectors": 4, "frequency_cm-1": 34, "speed_km_per_s": 3.9, "lifetime_ps": 27, "percent_of_heat": 2.0}, {"branch": 1, "at": "q = (1/5, 0, 0)", "equivalent_wavevectors": 2, "frequency_cm-1": 19, "speed_km_per_s": 3.1, "lifetime_ps": 85, "percent_of_heat": 1.9}, {"branch": 2, "at": "q = (0, 1/5, 1/7)", "equivalent_wavevectors": 4, "frequency_cm-1": 41, "speed_km_per_s": 3.6, "lifetime_ps": 29, "percent_of_heat": 1.9}], "heat_capacity_weighted_anharmonic_linewidth_percent_of_frequency": 2.5, "cubic_forces_at_classical_thermal_displacements_percent_of_harmonic": 23, "four_phonon_percent_of_heat_carrying_phonons_scattering": 18, "tunnelling_percent_of_conductivity": 9}, "structure": {"cell": {"a": 10.967, "b": 9.061, "c": 5.73, "beta": 114.02}, "sites": [["Ga", "8f", 0.2029, 0.0814, 0.1859], ["Mo", "4e", 0, 0.4068, 0.25], ["Mo", "4e", 0, 0.7631, 0.25], ["O", "8f", 0.1081, 0.2515, 0.1519], ["O", "8f", 0.1114, 0.4129, 0.6647], ["O", "8f", 0.1476, 0.0665, 0.8333]], "relaxed_in": "r²SCAN+U (U = 2.7 eV on Mo)", "starting_structure": "a calculated one from the Alexandria database"}, "ground_state": {"method": "r²SCAN+U", "program": "dft", "energy_above_hull_meV_per_atom": 92, "magnetic_order": "antiferromagnetic"}, "notes_on_the_results": {"notes": ["The direction of the lowest principal value lies along b.", "The forces are those of the antiferromagnetic state that was calculated, at 0 K. Its spins or orbitals then have less symmetry than the crystal, so the fit averages the force constants over their domains, and misses the harmonic forces by 1.1%. Heat that the spins carry is left out, and so is their scattering of phonons. That scattering would lower the lattice's part, above all where the spins are disordered. In our test at 300 K, MnF₂, MnO and MnTe, and NiO and Fe₂O₃ with a U, came out at 0.7 to 1.4 times their measured conductivities, but Cr₂O₃ at 3.4 times.", "The conductivity would be 21% higher without four-phonon scattering, and 1% lower in the relaxation-time approximation.", "Our own correction for the longest sound waves, which phono3py's mesh samples poorly, gives 13% of the conductivity.", "The grains' walls are taken to scatter every phonon. The conductivity in grains includes 0.58 W/(m K) of tunnelling, which was calculated again with the walls' scattering added to the modes' widths. The values by axis within one grain include tunnelling.", "Tunnelling isn't calculated again for the mean values without four-phonon scattering and with one isotope of each element, but is held at 0.58 W/(m K).", "By the fitted force constants, the lowest optical mode at Γ is 94 cm⁻¹, with 48% of its kinetic energy on Ga, 35% on Mo (23% on Mo2 and 13% on Mo1) and 17% on O; and the lowest mode of the waves that double the cell, at q = (1/2, 1/2, 0), is 51 cm⁻¹, with 46% of its kinetic energy on Mo (27% on Mo1 and 19% on Mo2), 35% on Ga and 19% on O. A mode can be low because its atoms are heavy, so these shares needn't show which atom is held most loosely.", "A separate calculation of its harmonic spectrum, by frozen waves, found no imaginary mode at its own wavevectors.", "The remaining notes are on the crystal's structure and ground state.", "The crystal lies 92 meV per atom above another structure of this formula, one from our own calculations in space group C2/m.", "In its magnetic order, a distortion strains the crystal by up to 0.8% and shifts atoms by up to 0.03 Å, which is averaged out in the structure that is given.", "A U works against bonds between atoms of Mo or W, and favours moments in their place. In this crystal, atoms of Mo or W have moments, and their polyhedra share edges or faces. Not all such neighbours really bond. But if these do, their moments, their couplings and the gap may be false, and a form with shorter bonds may be more stable. An oxide may also seem much more stable than it is: of 36 with such moments, the U lowered the energy above the hull in 28, and by over 100 meV per atom in 11."]}, "run_times": {"this_property": ["Drawing of randomly displaced supercells: 4 s on 4 vCPUs (AMD EPYC).", "r²SCAN+U single point, 40 runs (spin-polarised): from 34 s (120 atoms, 2 k-points) to 5.7 min (200 atoms, 4 k-points) on 16 vCPUs (AMD EPYC), summing to 71 min.", "PBEsol+U single point, 2 runs (40 atoms, spin-polarised): 11 s (18 k-points) and 32 s (80 k-points) on 16 vCPUs (AMD EPYC).", "PBEsol+U relaxation (40 atoms, 18 k-points, spin-polarised, 5 steps): 26 s on 16 vCPUs (AMD EPYC).", "PBEsol+U single point with band energies, 2 runs (40 atoms, 80 k-points, spin-polarised): 58 s (bands at 30 k-points) and 85 s (bands at 93 k-points) on 16 vCPUs (AMD EPYC).", "PBEsol+U DFPT permittivity and Born charges with their ground state (40 atoms, 36 k-points, further k-points of its own for the field's response, spin-polarised): 6.2 min on 16 vCPUs (AMD EPYC).", "phono3py and FourPhonon, phonon Boltzmann transport with three-phonon scattering and randomly sampled four-phonon processes, after a fit of force constants to given forces (20 atoms, 350 three-phonon q-points): 6.0 min on 16 vCPUs (AMD EPYC).", "Together these used 23 vCPU-hours."]}}